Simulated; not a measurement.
{"formula": "InBr", "space_group": "Cmcm", "property": "relaxed structure and ground state", "method": {"name": "MS2", "program": "VASP 6.6.1", "in_general": "The crystal is relaxed with density functional theory in VASP, a plane-wave PAW code, using MS2, a meta-GGA functional, with spin. DFT starts from a learned potential's guess (PET-MAD or PET-OMat) where that lies near the starting structure, and from the starting structure too where the guess goes far. A few collinear magnetic orders are tried wherever a moment survives, and the relaxation keeps the starting symmetry unless such an order lowers it. All this is at 0 K, for perfectly ordered crystals, without zero-point energy, spin–orbit coupling, a Hubbard U or long-range dispersion forces. VASP gives the energies, forces and stresses, and our own optimiser moves the atoms and the cell, with the stress corrected for the finite cutoff. In our tests, runs on one structure settled in states up to 0.17 eV per atom apart, and volumes were up to 8% too small."}, "structure": {"cell": {"a": 4.562, "b": 12.138, "c": 4.523}, "sites": [["In", "4c", 0, 0.1028, 0.25], ["Br", "4c", 0, 0.3498, 0.25]], "relaxed_in": "MS2", "starting_structure": "a measured one from the Crystallography Open Database", "before_relaxation": {"space_group": "Cmcm", "cell": {"a": 4.46, "b": 12.39, "c": 4.73}, "sites": [["In", "4c", 0, 0.114, 0.25], ["Br", "4c", 0, 0.34, 0.25]]}}, "values": {"volume_Å3_per_atom": 31.31, "density_g_per_cm3": 5.16, "formation_energy_eV_per_atom": -0.579, "band_gap_eV": 0.81, "least_direct_gap_eV": 1.22, "magnetic_order": "none"}, "measured": ["Measured at an unlisted temperature: a = 4.460 Å, b = 12.390 Å and c = 4.730 Å (Wyckoff, Crystal Structures, volume 1, 1963; COD 9008982). The relaxed volume is 4.2% smaller. In the measured cell, the relaxed fractional coordinates put every atom within 0.14 Å of its measured place."], "notes_on_the_results": {"notes": ["Relaxed InBr: space group Cmcm, 4 atoms in the primitive cell, 31.31 Å³ per atom, 5.16 g/cm³", "Neighbours: In has 5 Br (1 at 3.00 and 4 at 3.26 Å) and 2 In at 3.37 Å [2 more Br at 3.83 Å]. Br has 5 In (1 at 3.00 and 4 at 3.26 Å).", "The strongest bonds, judged by their lengths, began as separate groups or atoms and now form a three-dimensional network. A bond that joins them, In–In, has shortened from 3.68 to 3.37 Å.", "Formation energy: −0.579 eV per atom, from tetragonal In (space group I4/mmm) and solid Br₂ (space group Cmce).", "Magnetism: no moments survive from a start with parallel spins.", "Band gap (MS2): 0.81 eV, indirect, from a point near k = (0.54, 0, 0) to a point near k = (0, 0.99, 0.32). The least direct gap is 1.22 eV, at a point near k = (0, 0.99, 0.32). Here k is in the reciprocal axes of the conventional cell."]}, "run_times": {"this_calculation": ["VASP, MS2 single point (4 atoms, 36 k-points, spin-polarised, light settings): 82 s on 4 vCPUs (AMD EPYC).", "The learned potential PET-OMat, finite-difference Hessian to precondition DFT's relaxation, 2 runs (4 atoms): 13 to 21 s each on 4 vCPUs.", "VASP, MS2 relaxation, 2 runs (4 atoms): 3.6 min (36 k-points, 4 steps) and 4.1 min (160 k-points, 3 steps) on 4 vCPUs.", "VASP, MS2 single point with band energies (4 atoms, 72 k-points, bands at 160 k-points): 4.9 min on 4 vCPUs (AMD EPYC).", "Together these used 58 vCPU-minutes."]}}